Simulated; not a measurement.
{"material": "amorphous Ge₂₆As₁₉Sb₁₄Se₄₁", "family": "selector and phase-change alloys", "design": {"base": "Se", "second": "Ge", "second_percent": 26, "third": "As", "third_percent": 19, "fourth": "Sb", "fourth_percent": 14}, "nominal_atomic_percent": {"As": 19.0, "Ge": 26.0, "Sb": 14.0, "Se": 41.0}, "method": "One cell of this glass, which learned potentials quenched from the melt and DFT then relaxed. One cell's values scatter about the glass's. The melts were cooled under a load, which was chosen to bring six trial glasses near their measured densities. So fast a quench leaves more disorder than a real glass has, and the composition may really crystallise or unmix. The cells were relaxed in r²SCAN+rVV10 at one k-point, without spin, first by VASP and then more tightly by our DFT code, which moved this cell's atoms by up to 0.29 Å. The density, the neighbours, the spectrum and HSE06's levels are our DFT code's, of the cells as it left them. The moduli, the formation energy and any dielectric constant are VASP's, of the cells as VASP had left them. A cell counts as relaxed if no force is over 0.15 eV/Å. A learned potential proposes how the ions follow a strain or a field, and directions in which it slides are pinned. That can leave one cell's modulus a fifth too high. The moduli are Voigt's averages, an upper bound. Neighbours are counted within 0.4 Å of the sum of their covalent radii but not across four-membered rings, and their means are over the atoms. The mean bond length averages each kind of bond's median. The formation energy is from the elements' crystals and molecules, whose runs had their own cutoff and k-meshes, with no correction. The electrons' responses are plain r²SCAN's. The spectrum is our DFT code's, of independent electrons on a 2×2×2 mesh, with the empty bands raised by HSE06's shift. Tauc's line is fitted where α is 100,000 to 400,000 per cm. The index is at 1550 nm, from that spectrum alone. The index leaves out the defects' absorption, below the Tauc gap or under 0.25 eV in r²SCAN. From that cut up to the foot of the range of Tauc's fit, or to 0.2 eV above the cut if that is higher, ε₂ is capped by a curve of Tauc's form, (1 − cut/E)², which is scaled to meet the spectrum there, so that ε₂ falls to zero with no step. That shape is a choice. The cut, and the share of ε₂ that the cap keeps, are the whole glass's. A nearly gapless cell's index can be a fifth from the others'. In plain r²SCAN this cell's gap is 0.49 eV at Γ, but 0.22 eV on the spectrum's mesh, so a gap at Γ overstates its band gap.", "check_against_measurements": {"summary": "Against measurements on chalcogenide films and glasses, this method's mean error, and its root-mean-square error in a change, were: density 3% low and 4% (32 cases, and 1 with no value); Young's modulus 14% low and 20% (32 cases); index 7% high and 11% (18 cases); dielectric constant κ 4% high and 24% (8 cases, and 2 with no value); Tauc gap 22% low and 29% (27 cases). Over amorphous materials of all sorts, they were 1% high and 2% for 50 bond lengths, and 1% high and 13% for 53 coordination numbers. Between like materials the Tauc gap did no better than predicting no change. There were too few cases to judge dielectric constant κ. No formation energy or thermal conductivity was compared. The check didn't have the cap on the spectrum, or our DFT code's relaxation, spectra and levels, so the errors with those are untested.", "properties": {"density": {"bar": "met", "least_change_taken_as_resolved": "10%"}, "Young's modulus": {"bar": "missed, with an error in a change of 20%, against a bar of 13% and 44% for predicting no change", "least_change_taken_as_resolved": "22%"}, "refractive index": {"bar": "missed, with an error in a change of 11%, against a bar of 3.5% and 22% for predicting no change", "least_change_taken_as_resolved": "13%"}, "mean bond length": {"bar": "missed, with an error in a change of 2.7% among films, against a bar of 2% and 22% for predicting no change", "least_change_taken_as_resolved": "4%"}, "mean coordination number": {"bar": "missed, with an error in a change of 13% (15% among films), against a bar of 10% and 69% for predicting no change", "least_change_taken_as_resolved": "17%"}}, "failed": {"Tauc gap, between like materials": "an error in a change of 29%, against a bar of 9% and 24% for predicting no change"}}, "atoms_in_the_cell": {"As": 20, "Ge": 27, "Sb": 14, "Se": 42}, "density_g_per_cm3": 4.888, "youngs_modulus_gpa": null, "mean_coordination": 2.893, "mean_bond_length_angstrom": 2.51, "formation_energy_ev_per_atom": -0.08, "refractive_index": 3.397, "tauc_gap_ev": 0.815, "bulk_modulus_gpa": null, "shear_modulus_gpa": null, "hse06_gap_between_levels_at_gamma_ev": 0.657, "failures": ["It gave no response to a field. As VASP had left it, its gap in r²SCAN is under 0.25 eV, which is too narrow for a finite field."], "structure_from_the_learned_potential": {"cubic_cell_side_angstrom": 14.151, "positions_angstrom": {"As": [[12.199, 13.769, 6.712], [7.924, 3.614, 3.784], [8.585, 1.24, 4.079], [9.213, 12.952, 8.95], [5.281, 5.171, 1.744], [7.17, 10.58, 1.178], [12.552, 11.69, 7.991], [7.131, 13.094, 12.247], [3.62, 9.93, 4.877], [7.163, 3.64, 1.452], [11.044, 11.669, 12.066], [13.829, 9.48, 5.964], [5.571, 9.637, 11.794], [0.437, 0.225, 6.755], [9.645, 6.646, 2.481], [6.111, 12.26, 2.678], [5.257, 7.739, 13.34], [6.321, 9.797, 7.947], [5.724, 11.451, 13.461], [9.755, 11.903, 5.055]], "Ge": [[2.028, 3.853, 7.079], [4.024, 0.415, 11.46], [10.152, 4.423, 3.305], [6.406, 1.17, 5.138], [0.204, 4.84, 10.125], [5.772, 2.961, 6.729], [11.535, 2.424, 10.208], [7.933, 9.449, 11.146], [11.834, 7.518, 1.749], [1.945, 1.335, 1.251], [0.618, 8.396, 3.931], [8.091, 7.408, 9.665], [0.844, 2.685, 3.15], [7.271, 11.932, 4.822], [4.336, 3.937, 3.649], [8.589, 5.439, 0.655], [8.806, 11.737, 11.036], [3.429, 2.34, 9.788], [3.927, 9.71, 7.319], [7.569, 6.985, 13.273], [1.607, 11.016, 5.829], [0.607, 8.153, 7.924], [11.481, 12.804, 9.921], [13.563, 3.621, 1.261], [4.967, 0.98, 13.786], [0.207, 5.792, 13.962], [0.836, 12.918, 13.133]], "Sb": [[9.246, 6.383, 6.196], [7.54, 0.217, 1.737], [1.906, 10.364, 10.652], [10.007, 10.776, 7.526], [10.659, 14.061, 13.288], [10.97, 2.837, 1.274], [5.16, 8.85, 1.679], [12.435, 12.563, 4.373], [2.259, 9.492, 0.474], [14.091, 2.597, 5.657], [5.123, 4.575, 12.145], [12.923, 13.63, 0.849], [9.029, 1.843, 8.108], [9.471, 9.549, 3.683]], "Se": [[10.098, 6.602, 8.673], [6.955, 9.656, 5.596], [11.411, 2.938, 7.925], [12.847, 0.507, 10.669], [6.36, 6.951, 2.982], [1.472, 5.867, 11.833], [9.261, 2.017, 10.704], [6.272, 7.413, 8.141], [1.025, 2.716, 9.254], [12.225, 0.689, 3.178], [2.621, 11.616, 7.967], [2.63, 13.238, 0.711], [11.482, 9.86, 2.049], [11.083, 4.619, 5.462], [2.123, 4.679, 3.383], [13.863, 9.212, 9.862], [3.419, 2.865, 0.091], [0.0, 1.685, 13.933], [4.128, 4.619, 9.759], [10.854, 8.301, 5.489], [4.556, 1.529, 3.593], [9.19, 8.674, 12.993], [2.83, 7.718, 4.478], [12.602, 7.382, 13.66], [3.77, 1.718, 7.472], [4.928, 4.917, 5.741], [2.935, 7.783, 8.315], [6.035, 13.277, 6.339], [9.478, 12.763, 1.096], [0.397, 10.414, 12.937], [13.444, 6.547, 3.253], [13.882, 5.9, 7.963], [5.682, 13.227, 10.307], [7.627, 5.602, 11.269], [7.367, 3.892, 8.177], [1.904, 13.125, 10.898], [1.209, 13.141, 4.782], [10.176, 4.328, 13.481], [12.379, 4.353, 11.327], [2.136, 6.93, 0.768], [6.295, 2.316, 12.058], [0.808, 10.287, 2.47]]}}, "structure_relaxed_by_dft": {"cubic_cell_side_angstrom": 14.229, "positions_angstrom": {"As": [[12.218, 13.859, 6.745], [7.864, 3.672, 3.742], [8.507, 1.282, 4.007], [9.217, 13.157, 9.052], [5.22, 5.229, 1.709], [7.283, 10.664, 1.151], [12.54, 11.813, 8.09], [7.092, 13.24, 12.427], [3.586, 9.955, 4.899], [7.134, 3.73, 1.396], [11.067, 11.744, 12.087], [13.955, 9.504, 6.111], [5.665, 9.687, 11.883], [0.423, 0.136, 6.915], [9.793, 6.577, 2.403], [6.188, 12.395, 2.574], [5.413, 7.811, 13.442], [6.439, 9.834, 7.86], [5.768, 11.507, 13.574], [9.798, 11.892, 5.08]], "Ge": [[2.141, 3.8, 7.204], [4.08, 0.579, 11.68], [10.166, 4.337, 3.26], [6.321, 1.179, 5.05], [0.245, 5.012, 10.162], [5.781, 2.947, 6.673], [11.649, 2.591, 10.327], [8.012, 9.546, 11.048], [11.965, 7.519, 1.658], [1.866, 1.295, 1.293], [0.582, 8.448, 4.012], [8.343, 7.391, 9.699], [0.665, 2.551, 3.194], [7.295, 12.03, 4.749], [4.197, 3.943, 3.583], [8.683, 5.449, 0.561], [8.776, 11.892, 11.151], [3.502, 2.462, 9.924], [4.01, 9.713, 7.338], [7.732, 7.072, 13.262], [1.638, 11.029, 5.987], [0.705, 8.186, 8.029], [11.497, 12.986, 10.006], [13.353, 3.585, 1.388], [5.043, 1.156, 14.086], [0.388, 5.821, 13.919], [0.816, 12.918, 13.191]], "Sb": [[9.403, 6.246, 6.182], [7.727, 0.227, 1.624], [1.959, 10.422, 10.782], [9.998, 10.948, 7.639], [10.743, 14.09, 13.371], [10.805, 2.532, 1.405], [5.253, 8.94, 1.662], [12.476, 12.539, 4.456], [2.313, 9.748, 0.658], [0.134, 2.511, 5.772], [4.944, 4.671, 12.323], [13.044, 13.615, 0.804], [9.257, 1.913, 8.067], [9.572, 9.484, 3.739]], "Se": [[10.254, 6.361, 8.599], [6.905, 9.745, 5.463], [11.706, 2.954, 8.013], [12.821, 0.607, 10.921], [6.302, 6.974, 3.005], [1.515, 6.261, 11.646], [9.335, 2.252, 10.664], [6.546, 7.468, 8.049], [1.064, 2.81, 9.395], [12.389, 0.579, 3.203], [2.752, 11.65, 8.062], [2.565, 13.258, 0.727], [11.51, 9.839, 2.031], [11.172, 4.425, 5.387], [1.97, 4.618, 3.248], [13.998, 9.323, 9.907], [3.301, 2.884, 0.134], [14.101, 1.68, 14.118], [4.323, 4.685, 9.804], [10.902, 8.318, 5.616], [4.454, 1.546, 3.553], [9.329, 8.758, 12.903], [2.79, 7.726, 4.514], [12.729, 7.421, 13.689], [3.832, 1.736, 7.589], [4.839, 4.877, 5.707], [3.052, 7.825, 8.409], [6.025, 13.36, 6.263], [9.605, 12.753, 1.138], [0.443, 10.457, 13.063], [13.537, 6.595, 3.235], [13.963, 5.988, 7.989], [5.64, 13.326, 10.511], [7.465, 5.707, 11.31], [7.383, 3.798, 8.162], [1.722, 13.054, 10.912], [1.183, 13.154, 4.944], [10.202, 4.094, 13.608], [12.534, 4.491, 11.459], [2.242, 7.215, 0.678], [6.161, 2.379, 12.177], [0.751, 10.396, 2.637]]}}, "structure_as_vasp_had_left_it": {"cubic_cell_side_angstrom": 14.234, "positions_angstrom": {"As": [[12.26, 13.842, 6.756], [7.881, 3.691, 3.784], [8.555, 1.302, 4.042], [9.284, 13.094, 9.015], [5.217, 5.223, 1.713], [7.276, 10.685, 1.13], [12.608, 11.782, 8.083], [7.172, 13.252, 12.386], [3.593, 9.923, 4.877], [7.129, 3.711, 1.442], [11.108, 11.738, 12.112], [13.951, 9.508, 6.081], [5.689, 9.694, 11.83], [0.46, 0.127, 6.918], [9.763, 6.613, 2.382], [6.196, 12.418, 2.594], [5.398, 7.787, 13.364], [6.403, 9.876, 7.864], [5.793, 11.522, 13.512], [9.826, 11.918, 5.061]], "Ge": [[2.148, 3.832, 7.196], [4.115, 0.626, 11.704], [10.174, 4.395, 3.292], [6.367, 1.207, 5.087], [0.178, 4.981, 10.125], [5.811, 3.012, 6.678], [11.567, 2.538, 10.33], [8.073, 9.545, 11.153], [11.952, 7.518, 1.632], [1.87, 1.218, 1.36], [0.576, 8.433, 3.987], [8.35, 7.484, 9.715], [0.64, 2.512, 3.234], [7.312, 12.042, 4.768], [4.196, 3.954, 3.6], [8.662, 5.423, 0.562], [8.844, 11.884, 11.128], [3.515, 2.504, 9.932], [3.981, 9.693, 7.327], [7.73, 7.032, 13.231], [1.645, 11.019, 5.958], [0.671, 8.17, 8.008], [11.554, 12.949, 10.006], [13.376, 3.565, 1.4], [5.075, 1.131, 14.129], [0.362, 5.787, 13.905], [0.799, 12.883, 13.187]], "Sb": [[9.384, 6.352, 6.187], [7.765, 0.249, 1.649], [1.897, 10.368, 10.798], [10.069, 10.892, 7.589], [10.765, 14.089, 13.397], [10.819, 2.54, 1.466], [5.249, 8.936, 1.598], [12.534, 12.52, 4.461], [2.309, 9.711, 0.609], [0.123, 2.519, 5.819], [4.711, 4.688, 12.444], [13.058, 13.584, 0.822], [9.092, 1.898, 8.148], [9.563, 9.546, 3.665]], "Se": [[10.297, 6.602, 8.605], [6.929, 9.747, 5.487], [11.53, 2.894, 8.012], [12.837, 0.604, 10.897], [6.295, 6.996, 2.982], [1.438, 6.249, 11.609], [9.265, 2.159, 10.756], [6.508, 7.513, 8.149], [1.045, 2.813, 9.356], [12.404, 0.56, 3.211], [2.73, 11.631, 8.047], [2.559, 13.197, 0.724], [11.525, 9.855, 1.972], [11.158, 4.533, 5.438], [1.957, 4.588, 3.258], [13.941, 9.272, 9.898], [3.314, 2.822, 0.22], [14.132, 1.645, 14.154], [4.373, 4.722, 9.886], [10.927, 8.358, 5.505], [4.503, 1.562, 3.583], [9.303, 8.796, 13.056], [2.78, 7.695, 4.503], [12.705, 7.384, 13.663], [3.888, 1.782, 7.59], [4.859, 4.933, 5.696], [3.023, 7.806, 8.412], [6.042, 13.378, 6.282], [9.627, 12.75, 1.16], [0.386, 10.416, 13.069], [13.545, 6.581, 3.185], [13.939, 5.965, 7.94], [5.726, 13.455, 10.478], [7.745, 5.735, 11.234], [7.436, 3.962, 8.092], [1.693, 12.99, 10.905], [1.192, 13.152, 4.919], [10.205, 4.068, 13.643], [12.471, 4.463, 11.423], [2.239, 7.173, 0.635], [6.12, 2.488, 12.279], [0.776, 10.381, 2.613]]}}, "notes_on_the_results": {"why_null": "Values of youngs_modulus_gpa, bulk_modulus_gpa and shear_modulus_gpa that aren't known to be sound are left out."}, "run_times": ["melt and quench on a learned NEP in LAMMPS, and an anneal on PET-MAD-S 1.6, 6 runs (97 to 103 atoms): 877 to 1,126 s each on 4 vCPUs (AMD EPYC).", "r²SCAN+rVV10 relaxation in our DFT code, 6 runs (97 to 103 atoms): 81 to 509 s each on 8 vCPUs (AMD EPYC, Intel Xeon).", "r²SCAN optical spectrum and HSE06 levels in our DFT code, 6 runs (97 to 103 atoms): 112 to 288 s each on 16 vCPUs (AMD EPYC, Intel Xeon)."]}